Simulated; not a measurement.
{"formula": "Ti3Cu5", "space_group": "Fmmm", "property": "electric field gradients and quadrupole couplings", "method": {"name": "r²SCAN", "program": "dft", "known_error": "In our tests on 74 crystals, none a known magnet or with a U, 83 quadrupole couplings lay typically 10% from the measured ones, but small ones can be far off, and in four salts with nearly degenerate d orbitals Fe's Mössbauer splittings were mostly 1.6 to 3 times too large."}, "notes": ["The gradients are for atoms at rest. Vzz is the tensor's principal value of largest size. A coupling is the size of eQVzz/h, for the isotope's tabulated quadrupole moment Q (Stone, IAEA, INDC(NDS)-0833, 2021). A site's number counts its element's sites in the structure's order.", "The gradients are those of the magnetic state, whose order, uneven filling of the orbitals or slight distortion can give a site a gradient or an asymmetry that the structure's symmetry forbids. Where it makes a site's atoms differ, the largest is given. An NQR line leaves out the hyperfine field of that order, which would split it.", "The remaining notes are on the crystal's structure and ground state.", "r²SCAN can give a metal moments that are too large, or that the real one lacks, and can choose the wrong order."], "caution": "Some of these results are doubtful; see the notes after them.", "structure": {"cell": {"a": 5.554, "b": 6.742, "c": 11.563}, "sites": [["Ti", "4a", 0, 0, 0], ["Ti", "8i", 0, 0, 0.2623], ["Cu", "4b", 0, 0, 0.5], ["Cu", "16j", 0.25, 0.25, 0.118]], "relaxed_in": "r²SCAN", "starting_structure": "a calculated one from the Alexandria database"}, "values": {"sites": {"Ti1": {"Vzz_1e21_V_per_m2": 3.4, "asymmetry": 0.78, "isotope": "49Ti", "quadrupole_coupling_size_MHz": 20.3, "highest_NQR_line_MHz": 4.07}, "Ti2": {"Vzz_1e21_V_per_m2": 1.53, "asymmetry": 0.63, "isotope": "49Ti", "quadrupole_coupling_size_MHz": 9.15, "highest_NQR_line_MHz": 1.88}, "Cu1": {"Vzz_1e21_V_per_m2": 0.6, "asymmetry": 0.82, "Vzz_axis": "along b", "isotope": "63Cu", "quadrupole_coupling_size_MHz": 3.18, "highest_NQR_line_MHz": 1.76}, "Cu2": {"Vzz_1e21_V_per_m2": -1.03, "asymmetry": 0.05, "Vzz_axis": "at 33° to its shortest bond (to Ti)", "isotope": "63Cu", "quadrupole_coupling_size_MHz": 5.45, "highest_NQR_line_MHz": 2.73}}}, "ground_state": {"method": "r²SCAN", "program": "dft", "energy_above_hull_meV_per_atom": 85, "magnetic_order": "ferromagnetic"}, "notes_on_the_results": {"notes": ["By Löwdin's projections, Cu1's d orbitals hold 9.73 electrons, and dxy + dx²−y² − (dxz + dyz)/2 − dz² is 0.00, with z along the axis of Vzz; Cu2's d orbitals hold 9.66 electrons, and dxy + dx²−y² − (dxz + dyz)/2 − dz² is +0.01, with z along the axis of Vzz. These counts move charge from anions to cations, so they compare only between sites with like neighbours, and to about 0.03 electron. A positive imbalance makes Vzz more positive, but uneven p orbitals, which aren't counted, often outweigh it.", "At Ti1 and Ti2, a coarser mesh of k-points may change the gradient by up to a quarter, or by 0.04 × 10²¹ V/m² where it is small.", "Where the asymmetry is near 1, Vzz's sign and axis say little.", "The remaining notes are on the crystal's structure and ground state.", "Another structure of this formula, one from Alexandria in space group P4/mmm, lies 58 meV per atom below the crystal."]}, "run_times": {"this_property": ["r²SCAN single point with electric field gradients, 2 runs (8 atoms, spin-polarised): 83 s (1,728 k-points) and 2.2 min (4,000 k-points) on 16 vCPUs (Intel Xeon).", "r²SCAN single point (8 atoms, 1,080 k-points, spin-polarised): 59 s on 16 vCPUs (Intel Xeon).", "Together these used 73 vCPU-minutes."]}}